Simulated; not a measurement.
{"step": "Mo(PhEt)2* + O* → Mo(PhEt)* + cyclo[C(CH2CH3)(O)CHCHCHCHCH]*", "abbreviations": {"PhEt": "ethylbenzene, C8H10"}, "face": "Mo(321)", "about": "Part of a network of reactions for the thermal atomic layer deposition of Mo on itself. The slab was cut from the crystal at rev-vdW-DF2's lattice (a = 3.149 Å), and is 8.2 Å thick, with its lowest 45% of atoms held. It has narrow (110) terraces, between close-packed steps. In rev-vdW-DF2's tests of this slab with Cl, CO and an adatom, a finer k-mesh than the energies' moved an energy of adsorption by up to 0.02 eV (0.9%), a wider cell (where the site was the same) by 0.010 eV (0.5%), and more held layers by 0.007 eV (0.4%), where the percentages are of those energies' mean size.", "method": "Plane-wave PAW DFT in our DFT code. rev-vdW-DF2 made the structures and vibrations, from starts that learned potentials proposed, and r²SCAN+rVV10, optB88-vdW and RPBE are single points on those structures. optB88-vdW is close kin to rev-vdW-DF2, so their agreement shows little, and RPBE has no dispersion, so it binds large fragments too weakly. A star marks what is adsorbed. Each fragment is alone in its cell on a clean face, where a film that grows is crowded and rough. Energies are electronic, with no zero-point energy unless they say so. The slab is Mo99, with its lowest 45 atoms held, in a cell of 1.67 nm² by 27.5 Å, with a dipole correction. Its k-mesh is 2×2 shifted for structures and 2×2 shifted for energies, which are extrapolated from a Gaussian smearing of 0.2 eV. Each energy had a search for lower electronic states. rev-vdW-DF2's also tested for a magnet, and the other methods have spin only where it found one. Wavenumbers are with the slab held still, so by the reduced mass the stretch of a bond to one of its atoms is too low, by up to about half where that atom is much the lighter. Reactants and products are each at their lowest found, and apart, from runs that aren't among those timed here. For a metal complex that any cycle doses, a whole silane, H2, O2, O3 and N2O, that is only among the forms in which it lands from the gas. Atoms count as bonded within 1.22 times the sum of their covalent radii plus 0.1 Å, and hollows of different stacking aren't told apart.", "search": "The learned potential PET-MAD began 64 scans, and refined the lowest. Another learned potential climbed from 32 copies of the lowest tops. DFT tried 1 of the lowest paths, and a lower one may exist. Moves between sites and conformers are taken to be faster than the step. One calculator jumped between all these structures, which is the likely cause of any warning on its trajectory's energy.", "known_errors": ["Against 15 barriers of small molecules on Ru, Rh, Ir and NiAl, derived from measurements (three are those of functionals that match molecular beams, one of them RPBE), the mean absolute error was 0.41 eV (46% of the mean size) in rev-vdW-DF2, 0.50 (55%) in r²SCAN+rVV10, 0.35 (39%) in optB88-vdW and 0.16 (18%) in RPBE. On average rev-vdW-DF2 put the 7 from the gas 0.56 eV (77%) too low, the 5 splittings on the surface 0.29 eV (31%) too low and the 3 recombinations 0.28 eV (22%) too high. In rev-vdW-DF2, 29 differences between them of over 0.2 eV (0.87 on average) were 58% off, and 86% had the right sign. So rev-vdW-DF2 missed our pass mark (0.2 eV and 25%, with differences under 50% off and 85% right in sign). RPBE met it. Trends between faces are barely tested. No measured case had a halogen, a precursor or a large ligand, or was on Mo or a silicide.", "In all 26 whole reactions that were checked against tabulated enthalpies (of metal halides, carbonyls and RuO₄), all four methods put the way from the gaseous precursor to the film too far uphill, by a mean 1.6 to 1.9 eV a molecule (47% to 57% of the mean size). Their spread doesn't show this error, and how it's shared among the steps is unknown.", "A random 162 steps were searched again on PET-MAD alone, about three times as hard and from another seed. In rev-vdW-DF2 its top was over 0.1 eV lower (about 14% of a typical barrier) in 24, and that much higher in 11. Only 10 of the lower ones were converged saddles that lead to the products, and those were at most 0.5 eV lower.", "As a test of the program alone, VASP made r²SCAN+rVV10 single points on the same structures for 1099 steps of smaller fragments without spin. Its barriers differed from our DFT code's by a mean 0.004 eV (0.6% of their mean size), and by at most 0.03."], "outcome": "The top is a saddle that was converged on DFT's forces, with a negative curvature along its mode. DFT relaxations from its two sides gave the structures before and after it. Those could stop at 0.05 eV/Å, so either may be a shelf and no true minimum. It's the highest point of a path of several stages, not all of which DFT followed.", "top_above_the_reactants_eV": {"rev-vdW-DF2": 2.32, "r²SCAN+rVV10": 2.44, "optB88-vdW": 2.17, "RPBE": 2.45, "range": "0.28 eV, 12% of their mean size (0.27 eV without RPBE)"}, "reaction_energy_eV": {"rev-vdW-DF2": 1.06, "r²SCAN+rVV10": 1.05, "optB88-vdW": 1.15, "RPBE": 1.4, "range": "0.35 eV, 30% of their mean size (0.10 eV without RPBE)", "signs": "agree"}, "rates": {"about": "By transition-state theory, at kT/h over the highest in free energy of the top and the two sides, with no tunnelling, diffusion or count of equivalent paths. Where two fragments meet, a constant is per site, and is to be multiplied by both coverages. The adsorbate's atoms vibrate harmonically on a rigid slab, with imaginary modes and those under 50 cm⁻¹ raised to that, which understates the entropy of what is loosely bound.", "°C": [200, 300, 400], "forward": {"rev-vdW-DF2_zero_point_change_to_the_top_eV": 0.02, "rev-vdW-DF2_prefactor_over_the_top_at_300_°C_per_s": "9.3e+11", "log10_rate_constant_per_s": {"rev-vdW-DF2": [-13.0, -8.6, -5.6], "r²SCAN+rVV10": [-14.2, -9.6, -6.4], "optB88-vdW": [-11.4, -7.3, -4.4], "RPBE": [-14.3, -9.7, -6.5], "range": [2.9, 2.4, 2.1], "range_without_RPBE": [2.8, 2.3, 2.0]}}, "backward": {"rev-vdW-DF2_zero_point_change_to_the_top_eV": 0.04, "rev-vdW-DF2_prefactor_over_the_top_at_300_°C_per_s": "1.2e+13", "log10_rate_constant_per_s": {"rev-vdW-DF2": [-0.9, 1.6, 3.3], "r²SCAN+rVV10": [-2.2, 0.5, 2.4], "optB88-vdW": [1.7, 3.7, 5.1], "RPBE": [1.4, 3.5, 5.0], "range": [3.9, 3.2, 2.7], "range_without_RPBE": [3.9, 3.2, 2.7]}}}, "in_rev-vdW-DF2": {"apart": {"Mo(PhEt)2*": "Mo to 6 Mo; C to 1 Mo (×4); C to 2 Mo (×5); H to 1 Mo", "O*": "O to 3 Mo", "Mo(PhEt)*": "Mo to 6 Mo; C to 1 Mo (×3); H to 1 Mo; C to 2 Mo (×4)", "cyclo[C(CH2CH3)(O)CHCHCHCHCH]*": "C to 1 Mo (×5); O to 2 Mo; C to 2 Mo"}, "along_the_path": {"before": {"eV_against_the_top_on_the_structures_mesh": -0.41, "parting_Mo1–C12_Å": 2.57, "forming_C9–O38_Å": 1.47, "bonded": "Mo to 6 Mo; C to 2 Mo (×3); C to 1 Mo (×5); O to 2 Mo"}, "top": {"eV_against_the_top_on_the_structures_mesh": 0.0, "parting_Mo1–C12_Å": 3.71, "forming_C9–O38_Å": 1.46, "bonded": "Mo to 6 Mo; C to 2 Mo (×4); C to 1 Mo (×4); O to 2 Mo"}, "after": {"eV_against_the_top_on_the_structures_mesh": -0.13, "parting_Mo1–C12_Å": 4.23, "forming_C9–O38_Å": 1.47, "bonded": "Mo to 6 Mo; C to 2 Mo (×4); C to 1 Mo (×4); O to 2 Mo"}}, "at_the_top": {"bonds_to_the_slab_Å": {"Mo1–Mo(s)": [2.5, 2.57, 2.69, 2.98, 3.04, 3.11], "C10–Mo(s)": [2.52, 2.69], "C12–Mo(s)": [2.56], "C14–Mo(s)": [2.33, 2.65], "C16–Mo(s)": [2.26], "C18–Mo(s)": [2.32, 2.55], "C28–Mo(s)": [2.32], "C30–Mo(s)": [2.4, 2.48], "C32–Mo(s)": [2.39], "O38–Mo(s)": [2.14, 2.14]}, "own_bonds_Å": {"C2–C6": 1.53, "C6–C9": 1.53, "C9–C10": 1.53, "C10–C12": 1.44, "C12–C14": 1.44, "C14–C16": 1.43, "C9–C18": 1.53, "C16–C18": 1.43, "C20–C24": 1.52, "C24–C27": 1.5, "C27–C28": 1.43, "C28–C30": 1.47, "Mo1–C32": 2.53, "C30–C32": 1.48, "Mo1–C34": 2.19, "C32–C34": 1.45, "Mo1–C36": 2.6, "C27–C36": 1.4, "C34–C36": 1.44, "C9–O38": 1.46}, "bader_charge_e": -2.01, "bader_charges_e": {"Mo1": 0.23, "C2": 0.03, "C6": 0.05, "C9": 0.46, "C10": -0.24, "C12": -0.18, "C14": -0.22, "C16": -0.13, "C18": -0.27, "C20": 0.01, "C24": 0.04, "C27": 0.01, "C28": -0.2, "C30": -0.25, "C32": -0.2, "C34": -0.2, "C36": -0.11, "O38": -1.06}, "work_function_eV": {"clean": 4.46, "with_it": 3.67}, "d_band_centre_of_the_bonded_atoms_when_clean_eV": -0.18, "largest_move_of_a_slab_atom_Å": 0.19, "wavenumbers_cm-1": "39i 64 69 75 90 95 101 122 124 131 136 156 171 179 204 208 222 245 258 262 274 312 314 324 394 407 425 444 458 460 491 504 533 540 553 578 592 630 658 676 702 710 735 746 762 764 766 795 810 836 855 871 879 923 935 944 952 965 967 971 1021 1029 1047 1060 1089 1091 1099 1100 1105 1151 1179 1208 1243 1259 1266 1268 1294 1309 1334 1342 1344 1350 1354 1357 1363 1388 1406 1411 1424 1434 1443 1447 1452 1453 2562 2912 2919 2934 2941 2946 2953 2967 2974 2977 2981 2995 3004 3005 3011 3014 3025 3054 3057 3092", "structure_Å": "Mo1 0.00 0.00 0.82; C2 -4.43 0.78 4.71; H3 -4.86 1.79 4.80; H4 -3.35 0.89 4.55; H5 -4.58 0.27 5.67; C6 -5.10 0.00 3.58; H7 -4.67 -1.02 3.51; H8 -6.18 -0.13 3.79; C9 -4.97 0.64 2.20; C10 -3.52 0.78 1.75; H11 -2.91 -0.11 1.95; C12 -2.88 2.05 1.96; H13 -1.79 2.08 2.06; C14 -3.60 3.28 2.16; H15 -3.05 4.19 2.43; C16 -5.03 3.24 2.27; H17 -5.59 4.15 2.45; C18 -5.69 1.99 2.06; H19 -6.76 1.96 2.34; C20 4.44 3.28 2.79; H21 4.80 2.83 3.73; H22 4.60 4.36 2.84; H23 5.04 2.90 1.95; C24 2.97 2.97 2.56; H25 2.68 3.44 1.58; H26 2.33 3.50 3.29; C27 2.56 1.53 2.51; C28 3.49 0.48 2.26; H29 4.51 0.63 2.62; C30 3.00 -0.90 2.15; H31 3.68 -1.70 2.48; C32 1.57 -1.17 2.42; H33 1.33 -2.18 2.77; C34 0.72 -0.10 2.89; H35 -0.13 -0.33 3.55; C36 1.20 1.25 2.76; H37 0.56 2.07 3.08; O38 -5.70 -0.23 1.28; Mo(s) -0.64 -0.78 -1.54; Mo(s) 1.81 0.65 -1.45; Mo(s) -2.62 0.89 -0.60; Mo(s) -0.21 2.22 -0.68; Mo(s) 1.92 -1.42 0.08; Mo(s) -0.48 -2.89 -0.02; Mo(s) -4.57 2.66 0.14; Mo(s) -2.15 3.93 0.03; Mo(s) -6.94 1.02 0.06; Mo(s) 4.27 -0.12 0.16; Mo(s) -4.91 -0.47 -0.69"}}, "notes": ["Whatever has over nine atoms other than H is in a wider cell than the rest. Each energy is taken against its own cell's clean slab."], "doubts": ["Some of these results are doubtful; see the notes after them."], "notes_on_the_results": {"doubts": ["Mo(PhEt)2* has a ring that lies on the slab, and holds its Mo by only one carbon, so it's well on the way to splitting.", "Mo(PhEt)* has a ring that lies on the slab, and holds its Mo by only one carbon, so it's well on the way to splitting."]}, "run_times": ["a search for a fragment's poses with the learned potential PET-MAD (136 atoms): 2,212 s on 16 vCPUs (Intel Xeon).", "a search for a step's saddles with the learned potential PET-MAD (137 atoms): 5,932 s on 16 vCPUs (AMD EPYC).", "rev-vdW-DF2 search for a saddle and its ends in our DFT code, with the learned potential PET-MAD choosing the steps (137 atoms): 1,265 s on 16 vCPUs (AMD EPYC).", "rev-vdW-DF2 relaxation of a slab in our DFT code (99 atoms): 82 s on 16 vCPUs (AMD EPYC).", "rev-vdW-DF2 single point on a slab in our DFT code, with a search for lower electronic states, 3 runs (99 to 137 atoms): 55 to 2,210 s each on 16 vCPUs (AMD EPYC, Intel Xeon).", "r²SCAN+rVV10 single point on a slab in our DFT code, with a search for lower electronic states, 2 runs (99 to 137 atoms): 239 to 316 s each on 16 vCPUs (AMD EPYC).", "optB88-vdW single point on a slab in our DFT code, with a search for lower electronic states, 2 runs (99 to 137 atoms): 105 to 107 s each on 16 vCPUs (AMD EPYC).", "RPBE single point on a slab in our DFT code, with a search for lower electronic states, 2 runs (99 to 137 atoms): 40 to 77 s each on 16 vCPUs (AMD EPYC).", "searches for saddles and their ends with a learned potential, and not DFT (137 atoms): 40 s on one shared H100.", "rev-vdW-DF2 force constants of an adsorbate by finite differences in our DFT code, 7 runs (137 atoms): 1,216 to 3,602 s each on 16 vCPUs (AMD EPYC, Intel Xeon)."]}